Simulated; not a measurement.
{"formula": "RbICl6", "space_group": "C2/c", "property": "refractive index and optical absorption", "method": {"name": "r²SCAN+rVV10 by independent particles, moved to HSE06's gap, without excitons, local fields, phonons or spin–orbit coupling", "program": "dft", "known_error": "In our tests on 54 crystals with direct gaps over 1.2 eV, it missed the refractive index measured below the gap by 3% on average, while Abbe numbers were about a quarter too high, and absorption near the edge was often only half the measured."}, "notes": ["If p, d or f levels of I form a band edge, spin–orbit coupling mixes them, which can brighten a weak or forbidden transition, though not one that parity forbids.", "The onsets share the error of HSE06's gap. In our tests on 150 semiconductors to which it gave 1 to 4 eV, HSE06 missed the measured gap by 0.3 eV on average, and was up to about 1 eV too narrow in ionic ones.", "Coordinates of k are in the reciprocal axes of the conventional cell.", "The remaining notes are on the crystal's structure and ground state.", "The gap of a halide in r²SCAN+rVV10 is typically 25 to 35% too narrow, by our tests.", "With spin–orbit coupling a gap in r²SCAN+rVV10 is usually too narrow, so it needn't be nearer the real one than the gap without."], "caution": "Some of these results are doubtful; see the notes after them.", "values": {"refractive_index_at_long_wavelengths": 2.26, "electronic_permittivity": 5.13, "refractive_index_at_589_nm": 2.5, "refractive_index_at_589_nm_by_polarisation": {"along b": 2.47, "at 30° from c": 2.5, "at 41° from a": 2.54}, "birefringence_at_long_wavelengths": 0.044, "birefringence_at_589_nm": 0.071, "abbe_number": 5.7, "onset_of_direct_absorption_at_1_per_μm_eV": 3.03, "onset_above_band_gap_eV": 0.16, "onset_of_direct_absorption_at_10_per_μm_eV": 3.09, "direct_absorption_at_589_nm_per_μm": 0, "efficiency_of_an_ideal_solar_cell_0.5_μm_thick_by_direct_absorption_percent": 3.9}, "structure": {"cell": {"a": 12.099, "b": 6.262, "c": 12.121, "beta": 100.91}, "sites": [["Rb", "4e", 0, 0.0928, 0.25], ["I", "4c", 0.25, 0.25, 0], ["Cl", "8f", 0.0717, 0.3985, 0.8877], ["Cl", "8f", 0.1433, 0.075, 0.5348], ["Cl", "8f", 0.2096, 0.4169, 0.175]], "relaxed_in": "r²SCAN+rVV10", "starting_structure": "a guess, made by putting other elements into another crystal's structure, and relaxing or resizing it with learned potentials"}, "ground_state": {"method": "r²SCAN+rVV10", "program": "dft", "energy_above_hull_meV_per_atom": 0, "magnetic_order": "none"}, "notes_on_the_results": {"notes": ["Every transition is moved up by 0.49 eV, which makes the least direct gap 3.03 eV, as in HSE06. The band gap in HSE06 is 2.87 eV, and without phonons nothing is absorbed between the two.", "The transition across r²SCAN+rVV10's least direct gap, at the zone-boundary point k = (1, 0, 0), is weak: its Kane energy 2|p|²/m is 0.86 eV, as a mean over polarisations. The first transition at that point whose mean Kane energy is 1 eV or more lies 0.24 eV higher. But absorption is strong just above that gap, so the transition across the least direct gap doesn't describe the edge.", "The polarisations' onsets lie close together: their spread, from where one reaches 1 per μm to where all do, is 0.07 eV.", "Up to 10 eV, the mean ε₂, smoothed by 0.1 eV, has peaks of 12 at 3.5 eV and 6.5 at 5.3 eV.", "Sunlight (AM1.5G) offers 2.6 mA/cm² above the band gap of 2.87 eV, of which a film 500 nm thick on a mirror, with no reflection at its front, absorbs 1.7 by direct transitions. With only the radiative loss of a perfect absorber with that gap, a film's efficiency would be 3.9%.", "Spin–orbit coupling, which is left out, narrows the least direct gap by 0.33 eV, and may move the onsets by as much. The Abbe number would be lower, with the edge so near to blue light. A solar cell's efficiency could be far from this one.", "The remaining notes are on the crystal's structure and ground state.", "Learned potentials relaxed some other structures of this formula and put them higher, and DFT didn't calculate them, so one may still be lower."]}, "run_times": {"this_property": ["HSE06 single point with band energies (16 atoms, 24 k-points, bands at 3 k-points): 46 s on 16 vCPUs (Intel Xeon).", "r²SCAN+rVV10 single point with independent-particle optics (16 atoms, 50 k-points, 148 bands, k·p interpolation between the k-points): 26 s on 16 vCPUs (Intel Xeon).", "r²SCAN+rVV10 single point with independent-particle optics (16 atoms, 50 k-points, 1 k-point for the optics, 35 empty bands): 25 s on 16 vCPUs (Intel Xeon).", "Together these used 26 vCPU-minutes."]}}